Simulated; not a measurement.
{"formula": "C12H26Br2N2O2", "space_group": "P-1", "property": "electric field gradients and quadrupole couplings", "method": {"name": "r²SCAN+rVV10", "program": "dft", "known_error": "In our tests on 74 crystals, 83 quadrupole couplings of various elements lay typically 10% from the measured ones, and within 25% four times in five, though small ones can be far off."}, "notes": ["The gradients are for atoms at rest. Vzz is the tensor's principal value of largest size. A coupling is the size of eQVzz/h, for the isotope's tabulated quadrupole moment Q (Stone, IAEA, INDC(NDS)-0833, 2021). A site's number counts its element's sites in the structure's order.", "Our tests had no ²H, and no ¹⁴N in a molecule. Where water or a CH₃, NH₃ or NH₄ group turns, a measured coupling is an average, and can be far smaller.", "The remaining notes are on the crystal's structure and ground state.", "In a crystal of molecules, the gap in r²SCAN+rVV10 was typically 35 to 45% narrower than by G₀W₀ in our tests."], "caution": "Some of these results are doubtful; see the notes after them.", "values": {"sites": {"C1": {"Vzz_1e21_V_per_m2": 3.48, "asymmetry": 0.38}, "C2": {"Vzz_1e21_V_per_m2": 0.84, "asymmetry": 0.61}, "C3": {"Vzz_1e21_V_per_m2": 3.91, "asymmetry": 0.19}, "C4": {"Vzz_1e21_V_per_m2": 1.04, "asymmetry": 0.8}, "C5": {"Vzz_1e21_V_per_m2": -0.87, "asymmetry": 0.89}, "C6": {"Vzz_1e21_V_per_m2": 3.15, "asymmetry": 0.22}, "H1": {"Vzz_1e21_V_per_m2": 2.64, "asymmetry": 0.08, "isotope": "2H", "quadrupole_coupling_size_MHz": 0.182, "highest_NQR_line_MHz": 0.14}, "H2": {"Vzz_1e21_V_per_m2": 2.77, "asymmetry": 0.03, "isotope": "2H", "quadrupole_coupling_size_MHz": 0.191, "highest_NQR_line_MHz": 0.145}, "H3": {"Vzz_1e21_V_per_m2": 2.54, "asymmetry": 0.05, "isotope": "2H", "quadrupole_coupling_size_MHz": 0.176, "highest_NQR_line_MHz": 0.134}, "H4": {"Vzz_1e21_V_per_m2": 2.79, "asymmetry": 0.02, "isotope": "2H", "quadrupole_coupling_size_MHz": 0.193, "highest_NQR_line_MHz": 0.145}, "H5": {"Vzz_1e21_V_per_m2": 2.85, "asymmetry": 0.08, "isotope": "2H", "quadrupole_coupling_size_MHz": 0.197, "highest_NQR_line_MHz": 0.152}, "H6": {"Vzz_1e21_V_per_m2": 2.75, "asymmetry": 0.03, "isotope": "2H", "quadrupole_coupling_size_MHz": 0.19, "highest_NQR_line_MHz": 0.144}, "H7": {"Vzz_1e21_V_per_m2": 2.67, "asymmetry": 0.07, "isotope": "2H", "quadrupole_coupling_size_MHz": 0.184, "highest_NQR_line_MHz": 0.141}, "H8": {"Vzz_1e21_V_per_m2": 2.65, "asymmetry": 0.02, "isotope": "2H", "quadrupole_coupling_size_MHz": 0.183, "highest_NQR_line_MHz": 0.139}, "H9": {"Vzz_1e21_V_per_m2": 2.82, "asymmetry": 0.02, "isotope": "2H", "quadrupole_coupling_size_MHz": 0.195, "highest_NQR_line_MHz": 0.147}, "H10": {"Vzz_1e21_V_per_m2": 2.36, "asymmetry": 0.05, "isotope": "2H", "quadrupole_coupling_size_MHz": 0.163, "highest_NQR_line_MHz": 0.124}, "H11": {"Vzz_1e21_V_per_m2": 3.49, "asymmetry": 0.17, "isotope": "2H", "quadrupole_coupling_size_MHz": 0.241, "highest_NQR_line_MHz": 0.191}, "H12": {"Vzz_1e21_V_per_m2": 2.8, "asymmetry": 0.01, "isotope": "2H", "quadrupole_coupling_size_MHz": 0.194, "highest_NQR_line_MHz": 0.146}, "H13": {"Vzz_1e21_V_per_m2": 2.52, "asymmetry": 0.04, "isotope": "2H", "quadrupole_coupling_size_MHz": 0.174, "highest_NQR_line_MHz": 0.133}, "O": {"Vzz_1e21_V_per_m2": -16.8, "asymmetry": 0.87, "isotope": "17O", "quadrupole_coupling_size_MHz": 10.4, "highest_NQR_line_MHz": 2.82}, "N": {"Vzz_1e21_V_per_m2": 2.18, "asymmetry": 0.89, "isotope": "14N", "quadrupole_coupling_size_MHz": 1.08, "highest_NQR_line_MHz": 1.05}, "Br": {"Vzz_1e21_V_per_m2": -3.32, "asymmetry": 0.71, "Vzz_axis": "at 89° to the line to its nearest atom, an H", "isotope": "79Br", "quadrupole_coupling_size_MHz": 24.8, "highest_NQR_line_MHz": 13.4}}}, "structure": {"cell": {"a": 5.937, "b": 7.132, "c": 10.068, "alpha": 105.3, "beta": 96.67, "gamma": 108.89}, "sites": [["C", "2i", 0.0139, 0.0318, 0.4344], ["C", "2i", 0.1356, 0.9102, 0.8438], ["C", "2i", 0.1158, 0.7599, 0.7004], ["C", "2i", 0.1815, 0.7924, 0.9462], ["C", "2i", 0.2935, 0.6375, 0.8702], ["C", "2i", 0.3118, 0.6718, 0.727], ["H", "2i", 0.0333, 0.1051, 0.6586], ["H", "2i", -0.0097, 0.2942, 0.0314], ["H", "2i", 0.0624, 0.3681, 0.3378], ["H", "2i", 0.027, 0.0512, 0.1491], ["H", "2i", 0.141, 0.7489, 0.4944], ["H", "2i", 0.1719, 0.4762, 0.8507], ["H", "2i", 0.1999, 0.1373, 0.4448], ["H", "2i", 0.2909, 0.0564, 0.8641], ["H", "2i", 0.2996, 0.9, 0.0471], ["H", "2i", 0.3318, 0.9722, 0.6163], ["H", "2i", 0.3951, 0.4347, 0.6337], ["H", "2i", 0.4705, 0.6588, 0.93], ["H", "2i", 0.4907, 0.7922, 0.7361], ["O", "2i", 0.2699, 0.4909, 0.612], ["N", "2i", 0.1545, 0.8595, 0.588], ["Br", "2i", 0.3594, 0.7216, 0.2933]], "relaxed_in": "r²SCAN+rVV10", "starting_structure": "a measured one from the Crystallography Open Database"}, "ground_state": {"method": "r²SCAN+rVV10", "program": "dft", "energy_above_hull_meV_per_atom": 114, "magnetic_order": "none"}, "notes_on_the_results": {"notes": ["By Löwdin's projections, Br's p orbital along the axis of Vzz holds 1.92 electrons, and the two across it 1.87 each on average. These counts move charge from anions to cations, so they compare only between sites with like neighbours, and to about 0.03 electron. In our tests an imbalance of under 0.2 electron followed the gradient poorly.", "Where the asymmetry is near 1, Vzz's sign and axis say little."]}, "run_times": {"this_property": ["r²SCAN+rVV10 single point with electric field gradients (44 atoms, 120 k-points): 19 s on 16 vCPUs (Intel Xeon).", "r²SCAN+rVV10 single point (44 atoms, 120 k-points): 38 s on 16 vCPUs (Intel Xeon).", "Together these used 15 vCPU-minutes."]}}